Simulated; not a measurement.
{"formula": "Sc2(SeO3)2(SeO4)", "space_group": "P2_1/c", "property": "electric field gradients and quadrupole couplings", "method": {"name": "r²SCAN", "program": "dft", "known_error": "In our tests on 74 crystals, 83 quadrupole couplings of various elements lay typically 10% from the measured ones, and within 25% four times in five, though small ones can be far off."}, "notes": ["The gradients are for atoms at rest. Vzz is the tensor's principal value of largest size. A coupling is the size of eQVzz/h, for the isotope's tabulated quadrupole moment Q (Stone, IAEA, INDC(NDS)-0833, 2021). A site's number counts its element's sites in the structure's order.", "The remaining notes are on the crystal's structure and ground state.", "The gap in r²SCAN is typically 20 to 30% too narrow, by our tests."], "values": {"sites": {"Sc1": {"Vzz_1e21_V_per_m2": 2.16, "asymmetry": 0.71, "Vzz_axis": "at 70° to its shortest bond (to O)", "isotope": "45Sc", "quadrupole_coupling_size_MHz": 11.5, "highest_NQR_line_MHz": 2.33}, "Sc2": {"Vzz_1e21_V_per_m2": -2.71, "asymmetry": 0.67, "Vzz_axis": "at 69° to its shortest bond (to O)", "isotope": "45Sc", "quadrupole_coupling_size_MHz": 14.4, "highest_NQR_line_MHz": 2.94}, "Se1": {"Vzz_1e21_V_per_m2": 2.74, "asymmetry": 0.62}, "Se2": {"Vzz_1e21_V_per_m2": -35.7, "asymmetry": 0.15}, "Se3": {"Vzz_1e21_V_per_m2": -36.8, "asymmetry": 0.1}, "O1": {"Vzz_1e21_V_per_m2": 13.7, "asymmetry": 0.25, "isotope": "17O", "quadrupole_coupling_size_MHz": 8.5, "highest_NQR_line_MHz": 2.52}, "O2": {"Vzz_1e21_V_per_m2": 17.7, "asymmetry": 0.13, "isotope": "17O", "quadrupole_coupling_size_MHz": 11.0, "highest_NQR_line_MHz": 3.28}, "O3": {"Vzz_1e21_V_per_m2": 17.6, "asymmetry": 0.06, "isotope": "17O", "quadrupole_coupling_size_MHz": 10.9, "highest_NQR_line_MHz": 3.26}, "O4": {"Vzz_1e21_V_per_m2": 13.0, "asymmetry": 0.11, "isotope": "17O", "quadrupole_coupling_size_MHz": 8.07, "highest_NQR_line_MHz": 2.42}, "O5": {"Vzz_1e21_V_per_m2": 13.5, "asymmetry": 0.09, "isotope": "17O", "quadrupole_coupling_size_MHz": 8.34, "highest_NQR_line_MHz": 2.5}, "O6": {"Vzz_1e21_V_per_m2": 17.0, "asymmetry": 0.1, "isotope": "17O", "quadrupole_coupling_size_MHz": 10.5, "highest_NQR_line_MHz": 3.14}, "O7": {"Vzz_1e21_V_per_m2": 17.2, "asymmetry": 0.13, "isotope": "17O", "quadrupole_coupling_size_MHz": 10.6, "highest_NQR_line_MHz": 3.18}, "O8": {"Vzz_1e21_V_per_m2": 13.8, "asymmetry": 0.18, "isotope": "17O", "quadrupole_coupling_size_MHz": 8.51, "highest_NQR_line_MHz": 2.54}, "O9": {"Vzz_1e21_V_per_m2": 13.3, "asymmetry": 0.26, "isotope": "17O", "quadrupole_coupling_size_MHz": 8.25, "highest_NQR_line_MHz": 2.44}, "O10": {"Vzz_1e21_V_per_m2": 13.5, "asymmetry": 0.21, "isotope": "17O", "quadrupole_coupling_size_MHz": 8.35, "highest_NQR_line_MHz": 2.48}}}, "structure": {"cell": {"a": 6.555, "b": 10.881, "c": 12.775, "beta": 104.01}, "sites": [["Sc", "4e", 0.1991, 0.1602, 0.409], ["Sc", "4e", 0.2688, 0.7093, 0.5368], ["Se", "4e", 0.1397, 0.6478, 0.7794], ["Se", "4e", 0.2869, 0.1039, 0.0454], ["Se", "4e", 0.3207, 0.5304, 0.1491], ["O", "4e", 0.0701, 0.1954, 0.0011], ["O", "4e", 0.0808, 0.2208, 0.7714], ["O", "4e", 0.0896, 0.5089, 0.815], ["O", "4e", 0.1236, 0.6305, 0.0864], ["O", "4e", 0.2294, 0.5282, 0.4784], ["O", "4e", 0.2734, 0.725, 0.8833], ["O", "4e", 0.2901, 0.6357, 0.6934], ["O", "4e", 0.3121, 0.0743, 0.5531], ["O", "4e", 0.4124, 0.1808, 0.9611], ["O", "4e", 0.4913, 0.1319, 0.3688]], "relaxed_in": "r²SCAN", "starting_structure": "a measured one from the Crystallography Open Database"}, "ground_state": {"method": "r²SCAN", "program": "dft", "energy_above_hull_meV_per_atom": 0, "magnetic_order": "none"}, "run_times": {"this_property": ["r²SCAN single point with electric field gradients (60 atoms, 54 k-points): 44 s on 16 vCPUs (AMD EPYC)."]}}